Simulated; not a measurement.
{"formula": "C22H30MnN12O8", "space_group": "P-1", "property": "magnetic ground state among collinear orders", "method": {"name": "r²SCAN+rVV10", "program": "dft", "known_error": "On insulators without a U in our tests, it told rightly whether a magnet has a net moment or is an antiferromagnet in 124 of 135, missed measured ordered moments by 0.4 μB on average, and gave an order to 9 of 22 that really have none. Its competing phases and elements may have used any of our builds. Put on one zero, their energies agreed within 0.13 meV per atom in nine of ten, but about one magnetic run in fifty ended in another state."}, "notes": ["The moments are spins alone, and a site's is that within a sphere whose radius is about 0.4 of its atom's shortest bond.", "Without a U, the gap in r²SCAN+rVV10 of a compound with moments on an open d shell can be several times too narrow."], "caution": "Some of these results are doubtful; see the notes after them.", "structure": {"cell": {"a": 8.341, "b": 8.873, "c": 9.618, "alpha": 83.92, "beta": 85.41, "gamma": 68.37}, "sites": [["Mn", "1a", 0, 0, 0], ["C", "2i", 0.0587, 0.3573, 0.6355], ["C", "2i", 0.1435, 0.628, 0.9563], ["C", "2i", 0.1903, 0.1997, 0.4332], ["C", "2i", 0.2304, 0.4618, 0.9793], ["C", "2i", 0.287, 0.6805, 0.1287], ["C", "2i", 0.3352, 0.735, 0.4911], ["C", "2i", 0.3508, 0.4049, 0.0824], ["C", "2i", 0.3573, 0.3133, 0.5702], ["C", "2i", 0.3485, 0.1294, 0.3549], ["C", "2i", 0.3797, 0.5161, 0.1587], ["C", "2i", 0.5027, 0.8478, 0.6157], ["O", "2i", 0.031, 0.9898, 0.7709], ["O", "2i", 0.0514, 0.1872, 0.414], ["O", "2i", 0.2162, 0.0774, 0.0069], ["O", "2i", 0.3555, 0.3937, 0.666], ["N", "2i", 0.1701, 0.7362, 0.0297], ["N", "2i", 0.207, 0.2888, 0.5393], ["N", "2i", 0.3747, 0.9287, 0.7029], ["N", "2i", 0.3894, 0.0328, 0.2474], ["N", "2i", 0.4457, 1, 0.7851], ["N", "2i", 0.4965, 0.7555, 0.5135], ["H", "2i", 0.0137, 0.0681, 0.2879], ["H", "2i", 0.0539, 0.6487, 0.4094], ["H", "2i", 0.0425, 0.4821, 0.6501], ["H", "2i", 0.0485, 0.6778, 0.8766], ["H", "2i", 0.0796, 0.2856, 0.7365], ["H", "2i", 0.1532, 0.9647, 0.738], ["H", "2i", 0.2067, 0.379, 0.9162], ["H", "2i", 0.2422, 0.8476, 0.4443], ["H", "2i", 0.2749, 0.053, 0.0964], ["H", "2i", 0.308, 0.0569, 0.9313], ["H", "2i", 0.3073, 0.7717, 0.1845], ["H", "2i", 0.2814, 0.7011, 0.591], ["H", "2i", 0.3635, 0.6387, 0.4218], ["H", "2i", 0.4243, 0.2759, 0.0997], ["H", "2i", 0.4768, 0.4788, 0.2365]], "relaxed_in": "r²SCAN+rVV10", "starting_structure": "a measured one from the Crystallography Open Database"}, "values": {"magnetic_order": "ferromagnetic", "kind_of_order_is_decided_in_this_method": false, "net_moment_μB_per_formula_unit": 5.0, "magnetisation_T": 0.089, "site_moments_μB": {"Mn": 4.23}}, "ground_state": {"method": "r²SCAN+rVV10", "program": "dft", "energy_above_hull_meV_per_atom": 190}, "notes_on_the_results": {"notes": ["Its volume ends 8% smaller and its cell's c ends 6% shorter than in the measured structure from which it began. The calculation leaves out thermal and zero-point expansion.", "The magnetic order is undecided, since the lowest states are too close to rank with confidence. One of them has opposed spins and no net moment, and the values are for another. The spins lie 8.3 Å or more apart and hardly couple, so they would be paramagnetic at all but the lowest temperatures.", "This is the lowest state found from 12 collinear starts. With the full k-points, and relaxed only where that promised a gain, the best other state, in which the share of Mn–Mn pairs that are opposed is none at 8.34 Å, all at 8.87 Å and all at 9.62 Å, lies within 0.1 meV per Mn of it.", "Holding a net 1 μB per Mn in place of 5 costs 1.9 eV with no atom moved, so that wasn't relaxed. Holding a net 3 μB per Mn in place of 5 costs 1.6 eV with no atom moved, so that wasn't relaxed."]}}